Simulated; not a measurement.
{"formula": "Mg3N2", "space_group": "R-3c", "property": "electronic permittivity and Born charges", "method": {"name": "HSE06 perturbation theory, with the ions held, on the structure from r²SCAN", "program": "dft", "known_error": "In our tests of HSE06 on 19 crystals without moments, the electronic permittivity was typically 2% from the measured one, and at worst 35% too low."}, "notes": ["The indices and the reflectance, at normal incidence, hold well below the gap and above the vibrations, and the polarisability is by Clausius and Mossotti's relation. A single permittivity is a mean over directions, and the single index and the reflectance follow from the mean electronic permittivity. The principal indices are listed lowest first, and the birefringence is their spread.", "Tensors have x along a and y in the plane of a and b, and a Born tensor is that of the atom at its site's listed position, with a row for each direction of the field.", "The structure's stability wasn't tested in HSE06.", "The remaining notes are on the crystal's structure and ground state.", "The gap in r²SCAN is typically 20 to 30% too narrow, by our tests."], "caution": "The crystal's structure or ground state is in some doubt; see the notes after the results.", "structure": {"cell": {"a": 5.386, "c": 14.277}, "sites": [["Mg", "18e", 0.2988, 0, 0.25], ["N", "12c", 0, 0, 0.1449]], "relaxed_in": "r²SCAN", "starting_structure": "a calculated one from the Alexandria database"}, "values": {"electronic_permittivity": 5.19, "refractive_index": 2.28, "principal_refractive_indices": [2.22, 2.22, 2.39], "birefringence": 0.17, "reflectance_below_the_gap": 0.152, "electronic_polarisability_Å3_per_formula_unit": 8.32, "electronic_permittivity_tensor": [[4.93, 0, 0], [0, 4.93, 0], [0, 0, 5.71]], "born_charges_e": [{"site": "Mg", "mean": 1.82, "tensor": [[1.97, 0, 0], [0, 1.62, -0.25], [0, -0.1, 1.87]]}, {"site": "N", "mean": -2.73, "tensor": [[-2.69, -0.07, 0], [0.07, -2.69, 0], [0, 0, -2.81]]}]}, "measured": ["Measured on Mg3N2 (Ia-3): refractive index 2.3 (film, at 886 nm, spectroscopic ellipsometry)."], "ground_state": {"method": "r²SCAN", "program": "dft", "energy_above_hull_meV_per_atom": 56, "magnetic_order": "none"}, "notes_on_the_results": {"notes": ["The remaining notes are on the crystal's structure and ground state.", "The crystal lies 56 meV per atom above another structure of this formula, one from the Materials Project in space group Ia-3."]}, "run_times": {"this_property": ["HSE06 single point (10 atoms, 50 k-points): 7 s on 16 vCPUs (AMD EPYC).", "HSE06 DFPT permittivity and Born charges with their ground state (10 atoms, 50 k-points, 256-point k-mesh for the field's response in a reduced basis, 600-point k-mesh for the sum of the electric susceptibility, 3×3×3 k-mesh for the exact exchange in that response): 7.2 min on 32 vCPUs (AMD EPYC).", "Together these used 3.8 vCPU-hours."]}}